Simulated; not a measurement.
{"formula": "TaCr", "space_group": "P6_3/mmc", "property": "orbital make-up of the electronic states", "method": {"name": "r²SCAN, with Löwdin's projections of the states", "program": "our DFT code", "known_error": "In our tests on 61 crystals, our DFT code and VASP agreed within 0.05 eV on a centre and 1 point on a share nine times in ten, but another choice of orbitals often changes a share by 10 to 60% of itself, and typically moves a centre by 0.1 eV, or by 0.3 for an early metal's d and 0.7 for a metal's p."}, "notes": ["Our DFT code projects the states on free atoms' orbitals, made orthogonal by Löwdin's method, and our own script averages over energy, so counts and shares are approximate.", "A shell's centre is the mean energy of the middle 80% of its filled states, over all its element's atoms, and its marks are the means around their 10% and 90% points. Its count includes its share of the bonds, so a formally empty shell has one too.", "Energies are from the Fermi level, and states are counted down to −17 eV. A shell may have gaps between its marks, so its centre is a mean and needn't be a level. Weight in a distant band can pull a mark far out, and the centre too.", "Densities of states are of both spins, and are converged to about 5%, except beside narrow peaks and in dips. Those at the Fermi level are averaged over about 0.1 eV, so beside a steep edge they take in its tail.", "The rest of the states lies in shells that aren't named, such as most elements' outer s, or in no orbital, as between the atoms. Most metals' empty p shells aren't projected on, so their neighbours' counts and shares take in part of that weight.", "These states are calculated without spin–orbit coupling, which would split Ta 5d.", "The remaining notes are on the crystal's structure and ground state.", "r²SCAN puts the magnetic metals Cr, Fe and Co too low in energy beside many of their compounds, so one that has been made can seem unstable, most of all where that element is among its competing phases.", "r²SCAN can give a metal moments that are too large, or that the real one lacks, and can choose the wrong order."], "structure": {"cell": {"a": 5.003, "c": 8.351}, "sites": [["Ta", "2a", 0, 0, 0], ["Ta", "4f", "1/3", "2/3", 0.0636], ["Cr", "6h", 0.825, 0.65, 0.25]], "relaxed_in": "r²SCAN", "starting_structure": "a calculated one from the Open Quantum Materials Database"}, "values": {"filled_shells": {"Ta 5d": {"electrons_per_atom": 4.0, "centre_eV": -2.31, "lower_mark_eV": -4.3, "upper_mark_eV": -0.8}, "Cr 3d": {"electrons_per_atom": 5.1, "centre_eV": -2.02, "lower_mark_eV": -3.9, "upper_mark_eV": -0.7}}, "states_at_the_fermi_level_per_eV_per_atom": 0.63, "mean_states_per_eV_per_atom_in_ranges_from_the_fermi_level": {"−1.5 to 0 eV": 1.01, "−0.3 to 0 eV": 0.64, "0 to 0.3 eV": 0.79, "0 to 1.5 eV": 1.16}, "shares_at_the_fermi_level_percent": {"Cr 3d": 55, "Ta 5d": 35, "the rest": 10}, "states_at_the_fermi_level_per_eV_per_atom_of_its_element": {"Ta 5d": 0.44, "Cr 3d": 0.7}}, "ground_state": {"method": "r²SCAN", "program": "our DFT code", "energy_above_hull_meV_per_atom": 116, "magnetic_order": "antiferromagnetic"}, "notes_on_the_results": {"notes": ["Within 1.5 eV of the Fermi level the density of states, per eV and atom and averaged over about 0.1 eV, is highest (1.72) at −1.40 eV. It stays above half of that from −2.73 to −0.68 eV, which reaches beyond those 1.5 eV. Within 1.5 eV of the Fermi level it is lowest (0.60) at −0.35 eV.", "The remaining notes are on the crystal's structure and ground state.", "Another structure of this formula, one from OQMD in space group P6_3/mmc too but with its atoms arranged differently, lies 12 meV per atom below the crystal."]}, "run_times": {"this_property": ["Our DFT code, r²SCAN single point with density of states (24 atoms, 140 k-points, 832-point k-mesh for the density of states, spin-polarised): 3.0 min on 16 vCPUs (Intel Xeon)."]}}